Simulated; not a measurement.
{"formula": "Sr5CaO6", "space_group": "C2/m", "property": "electric field gradients and quadrupole couplings", "method": {"name": "r²SCAN", "program": "dft", "known_error": "In our tests on 74 crystals, 83 quadrupole couplings of various elements lay typically 10% from the measured ones, and within 25% four times in five, though small ones can be far off."}, "notes": ["The gradients are for atoms at rest. Vzz is the tensor's principal value of largest size. A coupling is the size of eQVzz/h, for the isotope's tabulated quadrupole moment Q (Stone, IAEA, INDC(NDS)-0833, 2021). A site's number counts its element's sites in the structure's order.", "The remaining notes are on the crystal's structure and ground state.", "The gap in r²SCAN is typically 20 to 30% too narrow, by our tests."], "caution": "Some of these results are doubtful; see the notes after them.", "structure": {"cell": {"a": 6.251, "b": 10.827, "c": 6.246, "beta": 109.48}, "sites": [["Sr", "2a", 0, 0, 0], ["Sr", "4g", 0, 0.3348, 0], ["Sr", "4h", 0, 0.1668, 0.5], ["Ca", "2d", 0, 0.5, 0.5], ["O", "4i", 0.2582, 0, 0.744], ["O", "8j", 0.2436, 0.3383, 0.7456]], "relaxed_in": "r²SCAN", "starting_structure": "a calculated one from the Alexandria database"}, "values": {"sites": {"Sr1": {"Vzz_1e21_V_per_m2": -3.8, "asymmetry": 0.98, "isotope": "87Sr", "quadrupole_coupling_size_MHz": 28.0, "highest_NQR_line_MHz": 4.29}, "Sr2": {"Vzz_1e21_V_per_m2": -2.35, "asymmetry": 0.31, "isotope": "87Sr", "quadrupole_coupling_size_MHz": 17.4, "highest_NQR_line_MHz": 2.87}, "Sr3": {"Vzz_1e21_V_per_m2": 1.8, "asymmetry": 0.06, "isotope": "87Sr", "quadrupole_coupling_size_MHz": 13.3, "highest_NQR_line_MHz": 2.22}, "Ca": {"Vzz_1e21_V_per_m2": -0.155, "asymmetry": 0.8, "isotope": "43Ca", "quadrupole_coupling_size_MHz": 0.153, "highest_NQR_line_MHz": 0.031}, "O1": {"Vzz_1e21_V_per_m2": 1.07, "asymmetry": 0.36, "Vzz_axis": "along its bonds to Ca and Sr", "isotope": "17O", "quadrupole_coupling_size_MHz": 0.663, "highest_NQR_line_MHz": 0.194}, "O2": {"Vzz_1e21_V_per_m2": 1.11, "asymmetry": 0.18, "Vzz_axis": "along its bonds to Ca and Sr", "isotope": "17O", "quadrupole_coupling_size_MHz": 0.684, "highest_NQR_line_MHz": 0.204}}}, "ground_state": {"method": "r²SCAN", "program": "dft", "energy_above_hull_meV_per_atom": 17, "magnetic_order": "none"}, "notes_on_the_results": {"notes": ["By Löwdin's projections, O1's p orbital along the axis of Vzz holds 1.66 electrons, and the two across it 1.68 each on average; O2's p orbital along the axis of Vzz holds 1.66 electrons, and the two across it 1.68 each on average. These counts move charge from anions to cations, so they compare only between sites with like neighbours, and to about 0.03 electron. So small an imbalance says little about the gradient.", "Where the asymmetry is near 1, Vzz's sign and axis say little."]}, "run_times": {"this_property": ["r²SCAN single point with electric field gradients (12 atoms, 192 k-points): 10 s on 4 vCPUs (AMD EPYC).", "r²SCAN single point (12 atoms, 192 k-points): 14 s on 4 vCPUs (AMD EPYC).", "Together these used 96 vCPU-seconds."]}}